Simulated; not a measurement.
{"formula": "C13H21BrN2O", "space_group": "P-1", "property": "Bader charges", "method": {"name": "r²SCAN+rVV10, with Bader's analysis of the density", "program": "our DFT code", "known_error": "In our tests on over 100 crystals, our DFT code's and VASP's mean charges of an element differed by 0.01 e in the median, and by about 0.3 e at most, in perchlorates, where our DFT code's match a calculation with all the electrons."}, "notes": ["Sites are numbered by element in the order of the structure's list, and are given only where an element's atoms differ by 0.05 e or more.", "A Bader charge is not an oxidation state: in a salt it's usually smaller, and in an alloy it also counts how the atoms share the space.", "Our own script averages the atoms' charges, and gives any maximum of the density on a bond between two like atoms of a non-metal or metalloid to those atoms.", "The remaining notes are on the crystal's structure and ground state.", "In a crystal of molecules, the gap in r²SCAN+rVV10 was typically 35 to 45% narrower than by G₀W₀ in our tests."], "structure": {"cell": {"a": 8.731, "b": 8.888, "c": 9.681, "alpha": 76.81, "beta": 67.11, "gamma": 83.55}, "sites": [["C", "2i", 0.0131, 0.166, 0.3227], ["C", "2i", 0.0295, 0.8007, 0.8051], ["C", "2i", 0.0822, 0.5823, 0.1299], ["C", "2i", 0.1027, 0.8192, 0.5322], ["C", "2i", 0.1516, 0.8642, 0.0815], ["C", "2i", 0.1934, 0.7537, 0.7817], ["C", "2i", 0.2132, 0.7051, 0.0467], ["C", "2i", 0.2668, 0.7733, 0.5077], ["C", "2i", 0.2578, 0.4174, 0.4138], ["C", "2i", 0.3096, 0.7419, 0.6355], ["C", "2i", 0.3162, 0.1617, 0.566], ["C", "2i", 0.3807, 0.3212, 0.4756], ["C", "2i", 0.4355, 0.6785, 0.7988], ["H", "2i", 0.0299, 0.3874, 0.8961], ["H", "2i", 0.0303, 0.8942, 0.0736], ["H", "2i", 0.0462, 0.5711, 0.253], ["H", "2i", 0.0633, 0.1917, 0.0832], ["H", "2i", 0.0628, 0.8465, 0.4362], ["H", "2i", 0.1396, 0.127, 0.3086], ["H", "2i", 0.1389, 0.8646, 0.1981], ["H", "2i", 0.1317, 0.4707, 0.1004], ["H", "2i", 0.1479, 0.443, 0.5096], ["H", "2i", 0.2023, 0.1749, 0.6638], ["H", "2i", 0.2395, 0.9533, 0.0048], ["H", "2i", 0.2178, 0.3543, 0.3497], ["H", "2i", 0.322, 0.6718, 0.0776], ["H", "2i", 0.2903, 0.0986, 0.4933], ["H", "2i", 0.3111, 0.5265, 0.3404], ["H", "2i", 0.3569, 0.7642, 0.3949], ["H", "2i", 0.411, 0.1078, 0.1017], ["H", "2i", 0.4055, 0.0943, 0.6105], ["H", "2i", 0.4095, 0.3816, 0.549], ["H", "2i", 0.4737, 0.951, 0.1713], ["H", "2i", 0.4712, 0.3556, 0.1521], ["O", "2i", 0.4195, 0.0485, 0.1966], ["N", "2i", 0.2782, 0.7118, 0.8803], ["N", "2i", 0.4599, 0.6953, 0.6516], ["Br", "2i", 0.3904, 0.2894, 0.8862]], "relaxed_in": "r²SCAN+rVV10", "starting_structure": "a measured one from the Crystallography Open Database"}, "values": {"mean_charges_e": {"C": 0.19, "H": 0.1, "O": -1.22, "N": -1.33, "Br": -0.75}, "charges_of_unlike_sites_e": {"C1": -0.04, "C2": 0.0, "C3": -0.03, "C4": -0.03, "C5": -0.02, "C6": 0.38, "C7": 0.35, "C8": 0.0, "C9": -0.03, "C10": 0.37, "C11": -0.03, "C12": 0.36, "C13": 1.17, "H1": 0.04, "H2": 0.01, "H3": 0.01, "H4": 0.1, "H5": 0.05, "H6": 0.1, "H7": 0.02, "H8": 0.05, "H9": 0.02, "H10": 0.03, "H11": 0.05, "H12": 0.02, "H13": 0.07, "H14": 0.04, "H15": 0.04, "H16": 0.1, "H17": 0.58, "H18": 0.04, "H19": 0.05, "H20": 0.58, "H21": 0.18}, "mean_basin_volumes_Å3": {"C": 9.5, "H": 6.1, "O": 19.8, "N": 11.0, "Br": 41.7}}, "ground_state": {"method": "r²SCAN+rVV10", "program": "our DFT code", "energy_above_hull_meV_per_atom": 110, "magnetic_order": "none"}, "notes_on_the_results": {"notes": ["The remaining notes are on the crystal's structure and ground state.", "Its volume ends 6% smaller than in the measured structure from which it began. The calculation leaves out thermal and zero-point expansion."]}, "run_times": {"this_property": ["Our DFT code, r²SCAN+rVV10 single point with Bader charges (76 atoms, 75 k-points): 45 s on 16 vCPUs (AMD EPYC)."]}}